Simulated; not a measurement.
{"formula": "BeZnSi2As4", "space_group": "I-4", "property": "point defect", "of": {"defect": "Pr on Zn's site"}, "method": {"name": "r²SCAN supercell at one k-point, searched from several starting structures in PBEsol, corrected for its size, and set against HSE06's band edges, with the 4f electrons of Pr held in the core, as many as Pr³⁺ has", "program": "VASP 6.6.1, with our DFT code for the band edges and the permittivity, and pydefect 0.10.1 for the correction", "known_error": "This sort of defect wasn't checked systematically, but donors' levels deeper than 0.1 eV were 0.4 eV from measured ones on average, and anion vacancies' 0.6 eV; any level at which the 4f shell of Pr gains or loses an electron is missing, and so is any charge that needs one; formation energies were 0.5 eV off for Schottky and Frenkel pairs, nearly all in halides, and a like calculation of neutral oxygen vacancies was 0.8 eV off."}, "notes": ["Charges from +1 to −3 were calculated, in a supercell of 48 atoms whose images lie 10.2 Å apart. There, at one mean-value k-point, away from Γ, VASP relaxed 20 defect structures with PBEsol, and then, with r²SCAN, the best at each charge that the defect held. A relaxation stops, often at its first step in the second functional, once it is predicted to gain under 4 meV more in the first or 8 meV in the second, and that gain is counted. One that runs out of steps may have up to 50 meV left. The size correction (after Kumagai and Oba) uses a static permittivity of 11.5 to 11.7 by axis.", "The 4f electrons of Pr are held in the core, so any band edge, level or trapping that they would bring is left out.", "Only the nearest neighbours are listed, so longer bonds may be left out.", "The remaining notes are on the crystal's structure and ground state.", "The gap in r²SCAN is typically 20 to 30% too narrow, by our tests."], "caution": "Some of these results are doubtful; see the notes after them.", "values": {"host_band_gap_eV": 1.76, "stable_charges": null, "transition_levels": [{"charges": "+1/0", "above_valence_band_eV": null, "below_conduction_band_eV": null}, {"charges": "0/-1", "above_valence_band_eV": null, "below_conduction_band_eV": null}], "formation_energy_with_fermi_level_at_valence_band_top_eV": {"+1": 2.54, "0": null, "-1": 5.46, "-2": 7.65, "-3": 9.73}, "formation_energy_with_fermi_level_in_mid_gap_eV": null, "growth_for_these_energies": {"favours_the_defect": "most", "chemical_potentials_from_elements_at_0_K_eV": {"Pr": -3.29, "Zn": -0.62}, "in_equilibrium_with": ["the phases into which the crystal would decompose, in its place", "solid ZnSiAs₂ from the Materials Project", "solid PrAs from the Materials Project", "solid SiAs (structure by analogy)"]}, "unpaired_electrons_outside_4f_shells": {"+1": 0, "0": 1, "-1": 0}}, "structure": {"cell": {"a": 5.464, "c": 10.814}, "sites": [["Be", "2a", 0, 0, 0], ["Zn", "2c", 0, 0.5, 0.25], ["Si", "2b", 0, 0, 0.5], ["Si", "2d", 0, 0.5, 0.75], ["As", "8g", 0.2374, 0.248, 0.8802]], "relaxed_in": "r²SCAN", "starting_structure": "a calculated one from the Open Quantum Materials Database"}, "ground_state": {"method": "r²SCAN", "program": "our DFT code", "energy_above_hull_meV_per_atom": 10, "magnetic_order": "none"}, "notes_on_the_results": {"notes": ["Aligned by the mean electrostatic potential, HSE06's valence-band top lies 0.23 eV below r²SCAN's, and its conduction-band bottom 0.12 eV above r²SCAN's, whose gap is 1.42 eV with the supercell's settings. Unless it is said below, a deep level stays put while those edges move, so its depth changes by that edge's shift.", "At a charge of +1, it has 4 As at 2.73 to 3.10 Å and 1 Be at 3.21 Å, where Zn had 4 As at 2.42 Å, and lies 0.9 Å off the site. At a charge of −1, it has 4 As at 2.77 to 3.00 Å, 1 Si at 2.89 Å and 1 Be at 3.22 Å, where Zn had 4 As at 2.42 Å, and lies 1.1 Å off the site, and one As atom has moved 1.3 Å away from the defect's site, and two As have formed a bond of 2.70 Å. At a charge of 0 the defect has the localised electron. 29% of its orbital is on one Pr, with 23% in all on two As and 10% on one Si, up to 4.3 Å away. The Pr's 7 bonds to As, of 2.73 to 3.90 Å, change by between −0.15 and +0.54 Å. The Pr moves 0.53 Å relative to those neighbours.", "At a charge of −3 it or the atoms near it can rearrange, but the best such structure that was found misses being stable by 0.75 eV where it comes nearest: it has 4 As at 2.73 to 3.03 Å, 2 Si at 2.88 to 3.01 Å and 1 Be at 3.25 Å, where Zn had 4 As at 2.42 Å, and lies 1.3 Å off the site, and one As atom has moved 1.6 Å away from the defect's site, and two As have formed a bond of 2.68 Å.", "These energies put the crystal 10 meV per atom above its competing phases of other formulas, which is within the functional's error, so it is taken as level with them, which narrows the chemical potentials' range or fixes them.", "The following capture's numbers are only for information, and aren't settled, since the energy of one of its two charges isn't. At a charge of 0 the defect can capture a hole from the valence-band top, which frees 1.45 eV. The atoms then move, by 9.1 amu^½ Å in mass-weighted distance, and give 0.49 eV to phonons, so the emission peaks at 0.96 eV. Of that relaxation, 0.05 eV is the correction for the cell's size, mostly for the ions' polarisation beyond it. The motion and its forces are only those within the cell. By the forces that set off that motion, the phonons' mean energy is 25 meV, and so the Huang–Rhys factor is 19. That makes the band 0.26 eV wide at half its height in the cold, and 0.39 eV at 300 K. The two states' parabolas cross 0.47 eV up, which is the classical barrier to capture without light. Any error in HSE06's gap passes into these energies.", "At a charge of 0 the electron is loosely trapped. In our tests such ones came out up to 1.1 eV deeper than in HSE06, so that charge's energy and levels aren't settled. That charge may be the lowest in mid-gap, so the energy there isn't settled.", "These numbers aren't settled, and are only for information. The charges that came out stable are +1, 0 and −1. With the Fermi level at the valence-band top, the formation energy came out at 3.99 eV at a charge of 0. A localised carrier's energy is from an orbital of the distorted cell without it, and moves with its band edge from r²SCAN to HSE06. Counted from the valence-band top, the runs put the level (+1/0) at 1.45 eV and the level (0/−1) at 1.46 eV. In mid-gap the formation energy came out at 3.42 eV.", "The supercell's shape and volume were held, and the strain around this Pr reaches its images, so the formation energies may be too high or too low."]}, "run_times": {"this_property": ["Our DFT code, r²SCAN single point (8 atoms, 75 k-points): 8 s on 4 vCPUs (AMD EPYC).", "Our DFT code, HSE06 single point with band energies (8 atoms, 5×5×5 k-mesh, bands at 4 k-points): 80 s on 16 vCPUs (AMD EPYC).", "Our DFT code, r²SCAN single point with band energies (8 atoms, 128 k-points, bands at 4 k-points): 11 s on 4 vCPUs (AMD EPYC).", "Our DFT code, r²SCAN DFPT Γ-point phonons, permittivity and Born charges with their ground state (8 atoms, 128 k-points, 432-point k-mesh for the density and further k-points of its own for the field's response): 55 s on 16 vCPUs (AMD EPYC).", "pydefect, finite-size charge corrections, 23 runs: 2 to 4 s each on 4 vCPUs (AMD EPYC), summing to 66 s.", "Its runs, timed or not, include those on the perfect crystal, and any on an element, but not those behind its hull of competing phases."]}}